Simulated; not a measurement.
{"material": "amorphous SiO₂/largely crystalline HfO₂ with an oxide layer of 50% Sn and 50% Sr", "family": "dipole layers between amorphous silica and largely crystalline hafnia", "design": {"dopant": "Sr", "codopant": "Sn", "share": 50}, "added_cations_1e14_per_cm2": {"Sn": 3.63, "Sr": 3.63}, "method": "Learned potentials made this structure. NEP89 quenched the two films, and PET-MAD relaxed them, and then, with every mass set to 25 u, melted the middle of the stack at 5000 K, held it at 3200 K for 4.5 ps, cooled it to 1400 K in 9 ps and then to 100 K, and relaxed it. r²SCAN at 500 eV (PAW, Γ point, dipole correction) then relaxed it for up to 12 steps, towards 0.12 eV/Å. Atoms tagged 0 stayed where the potentials put them, and those tagged 2 moved as one body. The undoped stacks' and crystalline oxides' values were calculated beforehand in the DFT code, with the same PAW files. A threshold shift is the vacuum step of a blank, which is the same stack with a layer of HfO₂, less this stack's.", "check_against_measurements": "This method missed its check: for six elements, differences between mean shifts were 0.32 V off, where 0.25 was allowed and predicting no change gives 0.44. That supports a large change's direction, and not its size. The other quantities are unchecked. No measured shift was compared for Sn. Measured with Sr alone, in other stacks: the most negative of five caps of unknown dose (Kirsch et al., Applied Physics Letters, 2008), whose shifts were 0.25 to 0.6 V in size (Sivasubramani et al., VLSI Symposium 2007).", "limits": "There is no silicon channel, gate metal or fixed charge, and the layer was put at the interface by hand. The potentials have no explicit long-range electrostatics. PET-MAD's energies favour large dipoles more than r²SCAN's do, so it probably exaggerates differences between layers. The slab's free faces can set its gap. The melt's height is fixed by an assumed volume for each oxide, which the added thickness mostly repeats.", "note": "This is one small glass. Its step scatters from glass to glass by 0.6 to 1.2 V, depending on the layer, so only the mean of many is a prediction. A state's shares are as the DFT code divides it among the atoms, and another division would give other shares.", "zero_of_the_shifts": "The blank only adds HfO₂ to HfO₂, which should shift nothing, yet its vacuum step lies 0.26 ± 0.05 V from that of the stack with no layer, for an unknown cause. So the zero of these shifts is unsure by about that much, and those from the blank were mostly more negative than the measured ones.", "threshold_shift_of_all_cells_V": {"mean": -0.624, "standard_error": 0.077, "cells": 123, "mean_from_the_stack_with_no_layer": -0.378}, "r2SCAN": {"vacuum_step_hafnia_less_silica_eV": 0.462, "slab_gap_eV": 2.639, "highest_filled_state_shares": {"Si": 0.0, "O": 0.94, "Hf": 0.05, "Sr": 0.0, "Sn": 0.0}, "lowest_empty_state_shares": {"Si": 0.07, "O": 0.59, "Hf": 0.04, "Sr": 0.01, "Sn": 0.29}, "threshold_shift_V": -2.864, "largest_force_left_eV_per_angstrom": 0.109, "dopants": {"Sn": {"effective_coordination_number": 5.05, "oxygen_bond_angstrom": 2.025, "share_of_its_oxygens_on_Si": 0.74, "share_of_its_oxygens_on_Hf": 0.21}, "Sr": {"effective_coordination_number": 5.41, "oxygen_bond_angstrom": 2.533, "share_of_its_oxygens_on_Si": 0.41, "share_of_its_oxygens_on_Hf": 0.64}}, "Si_O_Si_bridges": 39, "oxygens_on_one_Si": 18, "O_O_bonds": 0}, "structure_from_the_learned_potentials": {"cell_angstrom": [10.5, 10.5, 29.0], "elements": "Si O O O O O Si Si Si O O Si O O O O Si O Si O O Si Si O O O Si O O Si O O Si Si O Si O Si O O Si Si Si O O O O O Si O O O O O O O O O Si O O O Si O Si O Si O O O Si O Hf Hf Hf O O O O O O O O O O O O Hf Hf Hf O O Hf Hf Hf O Hf Hf O Hf Hf O O O O O Hf O O O Hf Hf O Hf O O O Hf O Hf O O O O O O O O Hf O O O O O O Hf Hf Hf O Hf O O O O O Sr O Sr O Sr Sn O Sn O O O O O Sr O Sn Sn O O", "tags": "11100010111010010101100000010100011110001100100101010010101101101001010122221122211221111112112221212121112211112111221221111222221221212221112211111111111111111111", "positions_angstrom": [[9.75, 0.163, 11.64], [10.272, 9.131, 11.921], [3.339, 10.079, 11.259], [1.648, 9.165, 5.565], [3.771, 7.743, 5.187], [7.476, 1.032, 5.828], [2.337, 6.572, 13.33], [8.667, 5.42, 8.241], [7.284, 10.209, 13.168], [7.921, 5.043, 14.377], [3.88, 4.728, 11.002], [5.131, 8.196, 5.974], [1.075, 7.361, 13.997], [7.151, 5.95, 8.121], [3.136, 3.356, 7.13], [8.277, 3.745, 11.976], [9.757, 3.975, 6.218], [1.881, 6.238, 11.697], [4.71, 3.02, 7.102], [9.351, 6.203, 12.511], [1.929, 4.528, 9.27], [0.182, 9.459, 6.181], [2.316, 7.725, 5.883], [6.136, 0.165, 7.85], [9.752, 8.157, 5.843], [8.655, 4.036, 7.407], [6.038, 0.501, 6.29], [9.485, 1.175, 16.377], [9.465, 2.635, 5.413], [2.632, 5.514, 10.402], [4.958, 1.707, 6.164], [1.26, 6.576, 5.464], [10.224, 6.617, 6.028], [10.078, 10.313, 15.769], [5.766, 6.608, 11.635], [6.121, 1.491, 9.091], [7.55, 8.523, 13.313], [5.891, 5.716, 7.132], [1.317, 1.88, 8.432], [0.708, 3.971, 6.936], [4.595, 0.433, 11.65], [5.376, 5.029, 11.598], [0.189, 0.71, 8.59], [9.818, 6.382, 7.6], [6.318, 4.418, 10.467], [0.458, 9.828, 7.757], [9.933, 0.17, 5.465], [8.837, 4.822, 9.74], [9.016, 1.282, 6.181], [1.599, 2.587, 17.383], [6.062, 6.858, 5.958], [10.364, 0.262, 10.085], [9.345, 1.273, 7.802], [4.539, 5.926, 8.024], [5.663, 9.865, 12.557], [2.402, 7.455, 7.493], [10.112, 3.783, 13.694], [9.585, 5.311, 5.29], [8.932, 4.76, 13.114], [9.357, 7.193, 15.353], [4.741, 8.423, 7.545], [7.488, 2.317, 9.632], [0.617, 2.555, 13.249], [5.104, 2.772, 8.646], [7.777, 3.752, 10.432], [5.697, 9.625, 5.467], [1.774, 3.389, 8.001], [3.197, 7.01, 9.785], [5.662, 4.224, 6.532], [7.117, 0.69, 14.359], [3.788, 7.325, 8.3], [5.534, 0.716, 10.345], [4.368, 4.4, 23.373], [7.868, 9.652, 23.392], [6.118, 1.735, 22.277], [7.868, 0.62, 21.999], [2.381, 7.06, 20.244], [2.059, 4.447, 19.364], [6.12, 8.358, 23.761], [4.369, 3.147, 21.788], [7.872, 8.402, 21.806], [3.551, 7.723, 13.363], [3.169, 9.61, 19.502], [6.116, 5.547, 23.806], [6.115, 0.301, 23.813], [5.778, 7.627, 15.074], [6.245, 1.983, 20.254], [4.152, 8.565, 16.121], [4.09, 7.882, 19.67], [6.123, 5.938, 18.412], [4.185, 5.842, 18.8], [4.368, 0.619, 21.991], [0.608, 7.706, 16.512], [0.583, 5.898, 19.248], [4.367, 9.654, 23.388], [0.868, 0.621, 21.992], [0.868, 4.401, 23.379], [7.866, 3.138, 19.698], [4.37, 8.399, 21.805], [7.488, 6.552, 15.739], [7.866, 4.399, 23.377], [2.619, 7.445, 16.27], [2.618, 0.304, 23.809], [4.456, 1.73, 12.548], [6.144, 7.372, 20.098], [3.853, 0.002, 16.352], [2.62, 6.99, 22.286], [9.614, 3.108, 23.752], [9.491, 1.81, 20.084], [0.736, 0.57, 18.78], [4.006, 3.831, 19.763], [1.118, 9.41, 19.809], [9.621, 8.36, 23.762], [8.036, 8.281, 19.586], [6.442, 4.578, 19.713], [0.879, 8.012, 18.468], [7.868, 5.875, 21.993], [9.617, 1.738, 22.281], [9.607, 9.804, 14.311], [9.619, 6.991, 22.287], [2.62, 5.548, 23.806], [3.574, 2.74, 15.262], [9.561, 9.548, 19.886], [7.705, 7.137, 17.774], [2.719, 2.101, 20.182], [2.619, 3.108, 23.744], [0.863, 3.148, 21.795], [9.619, 0.303, 23.813], [2.618, 1.737, 22.275], [7.867, 3.148, 21.792], [5.312, 4.366, 13.061], [9.618, 5.548, 23.807], [0.87, 5.872, 21.992], [0.578, 5.857, 17.248], [0.868, 8.398, 21.805], [9.057, 0.474, 18.373], [0.868, 9.655, 23.388], [6.119, 6.99, 22.285], [6.117, 3.106, 23.746], [0.932, 2.627, 19.313], [4.431, 3.064, 18.125], [9.534, 6.9, 20.166], [4.369, 5.873, 21.988], [2.618, 8.36, 23.759], [8.146, 0.154, 11.845], [7.607, 2.657, 15.6], [10.334, 1.486, 12.3], [2.831, 4.677, 16.687], [9.901, 4.208, 19.3], [5.082, 0.728, 18.619], [5.53, 7.872, 13.064], [6.486, 5.104, 16.636], [2.309, 1.311, 16.031], [1.053, 1.754, 14.551], [4.966, 8.158, 17.812], [7.335, 9.932, 18.721], [7.781, 2.117, 18.016], [1.881, 3.132, 12.423], [1.68, 8.777, 10.58], [2.804, 5.225, 14.069], [9.671, 7.941, 13.462], [3.604, 3.339, 13.386], [9.602, 9.275, 16.975], [1.211, 10.027, 15.926]]}, "structure_after_r2SCAN": {"cell_angstrom": [10.5, 10.5, 29.0], "elements": "Si O O O O O Si Si Si O O Si O O O O Si O Si O O Si Si O O O Si O O Si O O Si Si O Si O Si O O Si Si Si O O O O O Si O O O O O O O O O Si O O O Si O Si O Si O O O Si O Hf Hf Hf O O O O O O O O O O O O Hf Hf Hf O O Hf Hf Hf O Hf Hf O Hf Hf O O O O O Hf O O O Hf Hf O Hf O O O Hf O Hf O O O O O O O O Hf O O O O O O Hf Hf Hf O Hf O O O O O Sr O Sr O Sr Sn O Sn O O O O O Sr O Sn Sn O O", "tags": "11100010111010010101100000010100011110001100100101010010101101101001010122221122211221111112112221212121112211112111221221111222221221212221112211111111111111111111", "positions_angstrom": [[9.615, -0.092, 11.541], [10.119, 8.857, 11.756], [3.284, 9.68, 10.62], [1.648, 9.165, 5.565], [3.771, 7.743, 5.187], [7.476, 1.032, 5.828], [2.227, 6.296, 13.308], [8.667, 5.42, 8.241], [7.06, 9.938, 12.805], [7.731, 4.614, 14.241], [3.808, 4.462, 10.815], [5.131, 8.196, 5.974], [0.894, 7.004, 13.914], [7.151, 5.95, 8.121], [3.136, 3.356, 7.13], [8.284, 3.447, 11.857], [9.757, 3.975, 6.218], [1.878, 6.094, 11.643], [4.71, 3.02, 7.102], [9.185, 5.896, 12.412], [1.837, 4.528, 9.215], [0.182, 9.459, 6.181], [2.316, 7.725, 5.883], [6.136, 0.165, 7.85], [9.752, 8.157, 5.843], [8.655, 4.036, 7.407], [6.038, 0.501, 6.29], [9.267, 0.712, 16.237], [9.465, 2.635, 5.413], [2.635, 5.416, 10.352], [4.958, 1.707, 6.164], [1.26, 6.576, 5.464], [10.224, 6.617, 6.028], [9.943, 9.89, 15.637], [5.515, 6.228, 11.758], [6.082, 1.458, 9.075], [7.366, 8.286, 13.038], [5.891, 5.716, 7.132], [1.317, 1.88, 8.432], [0.708, 3.971, 6.936], [4.348, 0.079, 11.366], [5.252, 4.651, 11.546], [0.189, 0.71, 8.59], [9.818, 6.382, 7.6], [6.321, 4.3, 10.414], [0.458, 9.828, 7.757], [9.933, 0.17, 5.465], [8.817, 4.77, 9.718], [9.016, 1.282, 6.181], [1.379, 2.036, 17.227], [6.062, 6.858, 5.958], [10.348, 0.171, 10.048], [9.345, 1.273, 7.802], [4.539, 5.926, 8.024], [5.458, 9.512, 12.196], [2.402, 7.455, 7.493], [10.03, 3.527, 13.658], [9.585, 5.311, 5.29], [8.828, 4.446, 13.053], [9.102, 6.788, 15.161], [4.741, 8.423, 7.545], [7.489, 2.219, 9.526], [0.472, 2.279, 13.162], [5.104, 2.772, 8.646], [7.773, 3.636, 10.352], [5.697, 9.625, 5.467], [1.774, 3.389, 8.001], [3.187, 6.91, 9.762], [5.662, 4.224, 6.532], [6.874, 0.437, 13.973], [3.788, 7.325, 8.3], [5.422, 0.767, 10.338], [4.065, 3.744, 23.194], [7.565, 8.997, 23.212], [5.815, 1.08, 22.097], [7.565, -0.035, 21.819], [2.091, 6.411, 20.057], [1.782, 3.839, 19.19], [5.817, 7.703, 23.581], [4.066, 2.492, 21.609], [7.569, 7.746, 21.626], [3.429, 7.485, 13.538], [2.876, 8.964, 19.295], [5.813, 4.892, 23.626], [5.812, -0.354, 23.633], [5.69, 7.246, 14.985], [5.933, 1.346, 20.072], [3.877, 8.012, 15.933], [3.784, 7.242, 19.484], [5.831, 5.351, 18.236], [3.902, 5.191, 18.607], [4.065, -0.036, 21.812], [0.343, 7.133, 16.384], [0.293, 5.278, 19.09], [4.064, 8.999, 23.208], [0.565, -0.034, 21.812], [0.565, 3.746, 23.199], [7.545, 2.499, 19.529], [4.067, 7.744, 21.625], [7.278, 6.064, 15.65], [7.564, 3.744, 23.197], [2.35, 6.892, 16.169], [2.315, -0.351, 23.63], [3.857, 1.115, 12.456], [5.851, 6.744, 19.914], [3.71, -0.535, 16.152], [2.317, 6.334, 22.106], [9.312, 2.452, 23.572], [9.173, 1.189, 19.896], [0.456, -0.026, 18.619], [3.738, 3.165, 19.58], [0.827, 8.826, 19.667], [9.318, 7.705, 23.582], [7.764, 7.667, 19.454], [6.126, 3.941, 19.496], [0.561, 7.412, 18.336], [7.566, 5.22, 21.814], [9.314, 1.083, 22.101], [9.455, 9.457, 14.155], [9.316, 6.336, 22.107], [2.317, 4.893, 23.627], [3.491, 2.304, 15.14], [9.272, 8.949, 19.723], [7.498, 6.522, 17.646], [2.421, 1.475, 20.008], [2.316, 2.453, 23.564], [0.56, 2.492, 21.615], [9.316, -0.352, 23.633], [2.315, 1.082, 22.095], [7.564, 2.493, 21.612], [5.161, 3.716, 12.842], [9.315, 4.893, 23.627], [0.567, 5.217, 21.813], [0.26, 5.283, 17.064], [0.565, 7.743, 21.625], [8.774, -0.124, 18.199], [0.565, 8.999, 23.208], [5.816, 6.335, 22.105], [5.814, 2.451, 23.566], [0.652, 2.023, 19.143], [4.124, 2.387, 17.939], [9.238, 6.272, 19.995], [4.066, 5.218, 21.808], [2.315, 7.705, 23.579], [7.998, -0.138, 11.531], [7.331, 2.214, 15.486], [10.089, 1.199, 12.323], [2.575, 4.166, 16.583], [9.624, 3.591, 19.112], [4.894, 0.071, 18.396], [5.393, 7.624, 13.033], [6.209, 4.577, 16.434], [2.216, 0.854, 15.885], [1.029, 1.483, 14.406], [4.701, 7.499, 17.613], [7.085, 9.275, 18.48], [7.44, 1.479, 17.847], [1.675, 2.881, 12.252], [1.38, 8.506, 10.234], [2.744, 4.901, 13.916], [9.497, 7.631, 13.334], [3.388, 2.893, 13.271], [9.454, 8.793, 16.778], [1.069, 9.654, 15.736]]}, "run_times": ["melt and quench of 2 cells with the learned potential PET-MAD, 64 runs (164 atoms): 2,154 to 6,388 s each on 4 vCPUs (AMD EPYC, Intel Xeon).", "r²SCAN relaxation, 127 runs (164 atoms): 113 to 1,072 s each on 16 vCPUs (AMD EPYC, Intel Xeon).", "HSE06 single point, 3 runs (164 atoms): 432 to 1,224 s each on 16 vCPUs (AMD EPYC, Intel Xeon)."]}